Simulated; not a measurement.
{"fragment": "SiBr2", "formula": "SiBr2", "face": "tetragonal MoSi₂(112)", "about": "Part of a network of reactions for the thermal atomic layer deposition of MoSi2 on itself. The slab was cut from the crystal at rev-vdW-DF2's lattice (a = 3.215, c = 7.867 Å), and is 8.3 Å thick, with its lowest 57% of atoms held and Si outermost. In rev-vdW-DF2 it had the lowest surface energy of 19 endings of 9 low-index faces that aren't polar, each in its smallest cell, at chemical potentials midway between those of the film's equilibria with its two neighbouring solids. In rev-vdW-DF2's tests of this slab with Cl, CO and an adatom, a finer k-mesh than the energies' moved an energy of adsorption by up to 0.02 eV (1.8%), a wider cell (where the site was the same) by 0.03 eV (2.3%), and more held layers by 0.09 eV (7.4%), where the percentages are of those energies' mean size. Its outer atoms shift off their symmetric places, in patterns that lie within 0.02 eV a cell of one another. The film is taken to be this form of the crystal, though it may grow in another, or be amorphous.", "method": "Plane-wave PAW DFT. rev-vdW-DF2 made the structures and vibrations, from starts that learned potentials proposed, and r²SCAN+rVV10, optB88-vdW and RPBE are single points on those structures. optB88-vdW is close kin to rev-vdW-DF2, so their agreement shows little, and RPBE has no dispersion, so it binds large fragments too weakly. A star marks what is adsorbed. Each fragment is alone in its cell on a clean face, where a film that grows is crowded and rough. Energies are electronic, with no zero-point energy unless they say so. The slab is Mo24Si60, with its lowest 48 atoms held, in a cell of 1.24 nm² by 25 Å, with a dipole correction. Its k-mesh is 2×2 shifted for structures and 3×3 for energies, which are extrapolated from a Gaussian smearing of 0.2 eV. Each energy had a search for lower electronic states. rev-vdW-DF2's also tested for a magnet, and the other methods have spin only where it found one. Free molecules and solids were relaxed in rev-vdW-DF2 too, in cells and meshes of their own, and each method has one cutoff for them and the slab. Atoms count as bonded within 1.22 times the sum of their covalent radii plus 0.1 Å, and hollows of different stacking aren't told apart. Wavenumbers are with the slab held still, so by the reduced mass the stretch of a bond to one of its atoms is too low, by up to about half where that atom is much the lighter.", "search": "The learned potential PET-MAD relaxed 112 starts, which were made by docking it at random sites. It then tried 64 changes to the lowest. Another learned potential relaxed 144 more starts. DFT relaxed 5 of the proposed structures.", "known_errors": ["Against 9 binding energies of H, O and small molecules on Ru, Rh and Ir, derived from measurements, the mean absolute error was 0.33 eV (29% of the mean size) in rev-vdW-DF2, 0.49 (43%) in r²SCAN+rVV10, 0.33 (29%) in optB88-vdW and 0.29 (25%) in RPBE. In rev-vdW-DF2, all of them were too strong. RPBE's error is mostly that of NH₃ and two alkanes, which it binds too weakly or not at all. In rev-vdW-DF2, 7 differences between them of over 0.2 eV (0.61 on average) were 25% off, and 100% had the right sign. So rev-vdW-DF2 missed our pass mark (0.2 eV and 25%, with differences under 50% off and 85% right in sign). Trends between faces are barely tested. No measured case had a halogen, a precursor or a large ligand, or was on Mo or a compound.", "A random 75 early fragments were searched again, about three times as hard and from another seed. In rev-vdW-DF2 that found a state over 0.1 eV lower (3% of a mean formation energy) in 6 of them, by at most 0.8 eV. The larger ones among them had had about 50 to 65 starts on PET-MAD, where later ones have 112."], "first_starts_that_became_something_else_on_PET-MAD": {"SiBr* + Br*": 27, "2 Br* + Si*": 7}, "adsorption_energy_eV": {"reaction": "SiBr2(g) → SiBr2*", "rev-vdW-DF2": -2.22, "r²SCAN+rVV10": -2.57, "optB88-vdW": -2.19, "RPBE": -1.41, "range": "1.16 eV, 55% of their mean size (0.38 eV without RPBE)", "signs": "agree"}, "formation_energy_eV": {"reaction": "2 HBr(g) + SiH4(g) → SiBr2* + 3 H2(g)", "rev-vdW-DF2": -2.44, "r²SCAN+rVV10": -2.52, "optB88-vdW": -2.46, "RPBE": -1.55, "range": "0.97 eV, 43% of their mean size (0.08 eV without RPBE)", "signs": "agree"}, "desorption": {"about": "Whole, by detailed balance with an ideal gas, assuming that every collision sticks with no barrier, on 15 sites a nm². It may react sooner. The adsorbate's atoms vibrate harmonically on a rigid slab, with imaginary modes and those under 50 cm⁻¹ raised to that, which understates the entropy of what is loosely bound.", "°C": [200, 300, 400], "rev-vdW-DF2_zero_point_change_on_adsorbing_eV": 0.04, "free_energy_of_adsorption_at_10_Pa_eV": {"rev-vdW-DF2": [-0.86, -0.6, -0.33], "r²SCAN+rVV10": [-1.22, -0.96, -0.69], "optB88-vdW": [-0.84, -0.57, -0.31], "RPBE": [-0.06, 0.21, 0.47]}, "log10_rate_constant_per_s": {"rev-vdW-DF2": [-5.4, -1.5, 1.2], "r²SCAN+rVV10": [-9.2, -4.7, -1.5], "optB88-vdW": [-5.2, -1.3, 1.4], "RPBE": [3.1, 5.5, 7.2], "range": [12.3, 10.2, 8.7], "range_without_RPBE": [4.0, 3.4, 2.9]}}, "in_rev-vdW-DF2": {"bonded": "Si to 1 Mo and 1 Si", "bonds_to_the_slab_Å": {"Si2–Si(s)": [2.28], "Si2–Mo(s)": [2.54]}, "own_bonds_Å": {"Br1–Si2": 2.26, "Si2–Br3": 2.27}, "bader_charge_e": -0.14, "bader_charges_e": {"Br1": -0.64, "Si2": 1.14, "Br3": -0.63}, "work_function_eV": {"clean": 4.58, "with_it": 4.9}, "d_band_centre_of_the_bonded_atoms_when_clean_eV": -0.28, "largest_move_of_a_slab_atom_Å": 0.26, "wavenumbers_cm-1": "24 43 44 79 85 150 263 391 434", "poses_and_their_eV_above_it_on_the_structures_mesh": [["Si to 1 Mo and 1 Si", 0.0], ["Si to 2 Si", 0.1], ["Si to 3 Si", 0.3], ["Si to 1 Mo and 2 Si; Br to 1 Si", 0.38]], "structure_Å": "Br1 0.00 0.00 2.68; Si2 1.27 -1.34 1.37; Br3 2.87 -2.17 2.77; Mo(s) 1.68 -0.97 -1.10; Si(s) 0.14 -2.89 0.15"}, "run_times": ["a search for a fragment's poses with the learned potential PET-MAD (87 atoms): 304 s on 16 vCPUs (Intel Xeon).", "relaxations with a learned potential, and not DFT (87 atoms): 10 s on one shared H100.", "rev-vdW-DF2 relaxation of a slab, 6 runs (84 to 87 atoms): 23 to 114 s each on 16 vCPUs (AMD EPYC).", "rev-vdW-DF2 single point on a slab, with a search for lower electronic states, 3 runs (84 to 87 atoms): 16 to 272 s each on 16 vCPUs (AMD EPYC, Intel Xeon).", "r²SCAN+rVV10 single point on a slab, with a search for lower electronic states, 2 runs (84 to 87 atoms): 92 to 147 s each on 16 vCPUs (AMD EPYC).", "optB88-vdW single point on a slab, with a search for lower electronic states, 2 runs (84 to 87 atoms): 29 to 52 s each on 16 vCPUs (AMD EPYC).", "RPBE single point on a slab, with a search for lower electronic states, 2 runs (84 to 87 atoms): 41 to 44 s each on 16 vCPUs (AMD EPYC).", "rev-vdW-DF2 force constants of an adsorbate by finite differences in the DFT code (87 atoms): 268 s on 16 vCPUs (AMD EPYC)."]}